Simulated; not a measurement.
{"formula": "Ca2TmPaO6", "space_group": "R3", "property": "refractive index and optical absorption", "method": {"name": "r²SCAN by independent particles, moved to HSE06's gap, without excitons, local fields, phonons or spin–orbit coupling", "program": "our DFT code", "known_error": "We have no test with 4f electrons held in the core, and in our tests on 54 other crystals with direct gaps over 1.2 eV, it missed the refractive index measured below the gap by 3% on average."}, "notes": ["The onsets share the error of HSE06's gap. In our three tests on gaps that end in an empty f level, HSE06 without spin–orbit coupling lay 0 to 1.1 eV above the measured optical gap.", "Coordinates of k are in the reciprocal axes of the conventional cell.", "The remaining notes are on the crystal's structure and ground state.", "Few compounds of Pa have been made, so a missing competing phase is likelier than usual.", "Tm is calculated as trivalent, with its 4f electrons held in the core, so their moment and levels are left out. Its PAW file is pslibrary's, regenerated with an added f projector that was set by agreement with VASP.", "Tm's empty 4f level may really lie below the conduction band, and narrow the gap.", "Where empty 5f levels set the gap, that in r²SCAN can be far narrower than a hybrid functional's, and we haven't tested it against measurement.", "With spin–orbit coupling a gap in r²SCAN is usually too narrow, so it needn't be nearer the real one than the gap without.", "The ground state's values with spin–orbit coupling are our DFT code's without it, plus the changes that VASP finds in r²SCAN, since our DFT code can't add it with our PAW files that hold 4f electrons in the core."], "caution": "Some of these results are doubtful; see the notes after them.", "structure": {"cell": {"a": 5.818, "c": 14.928}, "sites": [["Ca", "3a", 0, 0, 0], ["Ca", "3a", 0, 0, 0.4979], ["Tm", "3a", 0, 0, 0.2187], ["Pa", "3a", 0, 0, 0.7165], ["O", "9b", 0.0594, 0.3544, 0.7856], ["O", "9b", 0.0624, 0.7007, 0.2878]], "relaxed_in": "r²SCAN", "starting_structure": "a calculated one from the Alexandria database"}, "values": {"refractive_index_at_long_wavelengths": 1.88, "electronic_permittivity": 3.55, "refractive_index_at_589_nm": 1.91, "refractive_index_at_589_nm_by_polarisation": {"across c": 1.92, "along c": 1.9}, "birefringence_at_long_wavelengths": 0.016, "birefringence_at_589_nm": 0.016, "abbe_number": 45, "onset_of_direct_absorption_at_1_per_μm_eV": 5.57, "onset_above_band_gap_eV": 0.16, "onset_of_direct_absorption_at_10_per_μm_eV": 6.22, "direct_absorption_at_589_nm_per_μm": 0, "efficiency_of_an_ideal_solar_cell_0.5_μm_thick_by_direct_absorption_percent": 0.0}, "ground_state": {"method": "r²SCAN", "program": "our DFT code", "energy_above_hull_meV_per_atom": 40, "magnetic_order_without_4f_moments": "none"}, "notes_on_the_results": {"notes": ["Every transition is moved up by 1.61 eV, which makes the least direct gap 5.47 eV, as in HSE06. The band gap in HSE06 is 5.41 eV, and without phonons nothing is absorbed between the two.", "The transition across r²SCAN's least direct gap, at the zone-boundary point k = (0, 0.5, 1), is forbidden or nearly so: its Kane energy 2|p|²/m is under 0.01 eV. No transition at that point up to 3.0 eV higher has a mean Kane energy of 1 eV.", "The polarisations' onsets lie close together: their spread, from where one reaches 1 per μm to where all do, is 0.01 eV.", "Up to 12 eV, the mean ε₂, smoothed by 0.1 eV, has peaks of 3.3 at 7.6 eV, 5.2 at 9.4 eV and 4.6 at 11.5 eV.", "If p, d or f levels of Pa form a band edge, spin–orbit coupling mixes them, which can brighten a weak or forbidden transition, though not one that parity forbids. The 4f electrons of Tm are held in the core, so every transition from or to them is missing, and the real crystal can absorb light below these onsets. r²SCAN misplaces the f levels of Pa, so the transitions from or to them are unreliable.", "Spin–orbit coupling, which is left out, narrows the least direct gap by an estimated 0.30 eV, and may move the onsets by as much.", "The remaining notes are on the crystal's structure and ground state.", "The ground state's band edges weren't searched for again with spin–orbit coupling, so its gap with that may be too wide."]}, "run_times": {"this_property": ["Our DFT code, HSE06 single point with band energies (10 atoms, 50 k-points, bands at 3 k-points): 30 s on 16 vCPUs (Intel Xeon).", "Our DFT code, r²SCAN single point with independent-particle optics (10 atoms, 5×5×5 k-mesh, 99 bands, k·p interpolation between the k-points): 39 s on 4 vCPUs (AMD EPYC).", "Our DFT code, r²SCAN single point with independent-particle optics (10 atoms, 5×5×5 k-mesh, 1 k-point for the optics, 46 empty bands): 22 s on 4 vCPUs (Intel Xeon).", "Together these used 12 vCPU-minutes."]}}